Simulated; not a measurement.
{"formula": "K2TlCrBr6", "space_group": "P2_1/c", "property": "effective masses", "method": {"name": "r²SCAN+U+rVV10 without spin–orbit coupling or phonons, as the bare bands' conductivity masses, averaged over each edge's carriers at 300 K", "program": "The DFT code and BoltzTraP2 26.3.1"}, "notes": ["A carrier's mass is the harmonic mean over directions.", "The distance to the next band is the least at one k-point, among the states within 0.1 eV of the edge.", "Spin–orbit coupling on its heavy atoms can change the masses markedly.", "The moments are held in their order, which a real crystal may have lost at 300 K. Another order, even of nearly the same energy, can halve or double a heavy mass.", "Values are capped at 50 mₑ. A heavier mass is only rough, and the interpolation's noise can make it far too light.", "These masses can depend strongly on the U, and with the same U two codes differed by a quarter in one of our tests. Real carriers in such a crystal may hop as small polarons, which are left out.", "The remaining notes are on the crystal's structure and ground state.", "In our tests on five chlorides and bromides, the gap in r²SCAN with a U was up to 1.5 eV too narrow.", "r²SCAN+U+rVV10 can choose the wrong magnetic order, or give one to a crystal that really has none."], "caution": "Some of these results are doubtful; see the notes after them.", "structure": {"cell": {"a": 7.303, "b": 8.064, "c": 13.129, "beta": 124.89}, "sites": [["K", "4e", 0.2939, 0.093, 0.7546], ["Tl", "2a", 0, 0, 0], ["Cr", "2d", 0.5, 0, 0.5], ["Br", "4e", 0.1613, 0.0345, 0.2801], ["Br", "4e", 0.2621, 0.6565, 0.0516], ["Br", "4e", 0.4118, 0.2262, 0.0592]], "relaxed_in": "r²SCAN+U+rVV10 (U = 1 eV on Cr)", "starting_structure": "a calculated one from the Alexandria database"}, "values": {"electron_mass_mₑ": 19, "electron_masses_by_direction_mₑ": {"along b": 9.4, "at 15° from the normal to the bc plane": 25, "at 15° from c": "over 50"}, "electron_density_of_states_mass_mₑ": 9.6, "effective_density_of_conduction_states_at_300_K_per_cm3": 7.5e+20, "distance_to_the_next_conduction_band_of_its_spin_eV": 0.0, "hole_mass_mₑ": 3.0, "hole_masses_by_direction_mₑ": {"at 10° from the normal to the ab plane": 2.4, "at 10° from a": 3.2, "along b": 3.6}, "hole_density_of_states_mass_mₑ": 6.0, "effective_density_of_valence_states_at_300_K_per_cm3": 3.7e+20, "distance_to_the_next_valence_band_of_its_spin_eV": 0.0}, "ground_state": {"method": "r²SCAN+U+rVV10", "program": "dft", "energy_above_hull_meV_per_atom": 21, "magnetic_order": "antiferromagnetic"}, "notes_on_the_results": {"notes": ["Electrons: 9.42 mₑ along b, 25.3 at 15° from the normal to the bc plane and 75 at 15° from c, with a harmonic mean of 18.9. Their density-of-states mass, with all bands and valleys, is 9.62 mₑ. At the edge's own wavevector, the next band of its spin lies 0.02 eV higher. Among the states within 0.1 eV of the edge, that vertical distance falls to zero.", "The magnetic cell is twice as large as the crystal's primitive cell. That folds the bands, so the next band can be the same one, brought from another wavevector."], "on_the_method": {"known_error": "We have no test on magnets or on bands as narrow as its electrons', whose masses depend strongly on the functional and the U, and whose real carriers often hop as small polarons."}}, "run_times": {"this_property": ["r²SCAN+U+rVV10 single point with band energies, 9 runs (40 atoms, 36 k-points, spin-polarised): from 33 s (bands at 1 k-point) to 7.6 min (bands at 160 k-points) on 16 vCPUs, summing to 38 min.", "BoltzTraP2, band interpolation and Boltzmann transport (40 atoms, 16 bands, 526 irreducible k-points): 7 s on 4 vCPUs (AMD EPYC).", "Together these used 10 vCPU-hours."]}}